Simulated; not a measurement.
{"series": "Core levels after a step on several surfaces: MeOH replaces a surface OH with OMe, releasing H₂O", "what_changes": "the surface", "about": "These values are gathered from the members' own records, and the series may have further members that aren't given here. A pair of members is compared in the methods that have both. The methods disagree on it if two put it in opposite orders, each by more than any stated margin, and it's otherwise too close to tell if one is within that margin. Signs are counted likewise. A percentage is null where the mean size is within the margin. Agreement between methods doesn't show that they're right.", "quantities": [{"quantity": "O 1s binding energy from the clean face's vacuum level, in eV", "methods_and_checks": ["Plane-wave PAW DFT in VASP 6.6.1, as the difference of total energies with and without a core hole, corrected on a surface for the hole's periodic images. Each functional takes the same structure, which r²SCAN+rVV10 in our DFT code relaxed, mostly from a learned potential's proposal. Each element's binding energies are tied to one measured line, so the functionals' agreement on their size shows little, and it's their changes between members that test them. The runs have a frozen core, and on our test molecules r²SCAN's 2p shifts of Al, Si, P and S were on average 6 to 7% larger than all-electron PySCF's, by up to 0.6 eV, and some metals' were off by as large a share or more. A small shift whose initial- and final-state parts nearly cancel can be off by a larger one. A member with unlike atoms of an element gives the sort that its note names. Unless the quantity names an element, that atom can be of another element from one member to the next, as the one that binds comes first. Outside metals each face has its own zero, its vacuum level, so a change of binding energy between faces includes that of their potentials, and spectra wouldn't show it as it stands. Members can differ in their site and coverage, and their own records have the known errors."], "members": [{"member": "hydroxylated anatase TiO₂(001), with 4.7 terminal OH per nm²", "note": "1s of O in CH3O, bonded to C, and to Ti of the surface", "r²SCAN": 536.98, "HSE06": 537.0, "PBEsol": 537.07}, {"member": "hydroxylated bixbyite In₂O₃(111), with 3.4 bridging OH per nm²", "note": "1s of O in CH3O, bonded to C, and to 2 In of the surface", "r²SCAN": 535.08, "HSE06": 535.04, "PBEsol": 535.17}, {"member": "hydroxylated wurtzite ZnO(0001), with 5.6 bridging OH per nm²", "note": "1s of O in CH3O, bonded to C, and to 3 Zn of the surface; its own record has a doubt", "r²SCAN": 534.33, "HSE06": 534.3, "PBEsol": 534.48}, {"member": "hydroxylated β-Ga₂O₃(010), with 5.8 terminal OH and 5.8 bridging OH per nm²", "note": "1s of O in CH3O, bonded to C, and to Ga of the surface; its sort is unchecked against measurements", "r²SCAN": 536.21, "HSE06": 536.19, "PBEsol": 536.29}], "agreement": {"margin": 0.1, "all methods": {"on_each_member's_sign": {"agree": 4, "disagree": 0}, "on_each_pair's_order": {"agree": 6, "disagree": 0}}, "HSE06 against r²SCAN": {"on_each_member's_sign": {"agree": 4, "disagree": 0}, "on_each_pair's_order": {"agree": 6, "disagree": 0}, "mean_difference": -0.0175, "mean_absolute_difference_as_percent_of_the_mean_size": 0.0, "mean_absolute_difference_in_changes_between_members_as_percent_of_their_mean_size": 2.1}, "PBEsol against r²SCAN": {"on_each_member's_sign": {"agree": 4, "disagree": 0}, "on_each_pair's_order": {"agree": 6, "disagree": 0}, "mean_difference": 0.102, "mean_absolute_difference_as_percent_of_the_mean_size": 0.0, "mean_absolute_difference_in_changes_between_members_as_percent_of_their_mean_size": 2.3}}}, {"quantity": "C 1s binding energy from the clean face's vacuum level, in eV", "methods_and_checks": ["Plane-wave PAW DFT in VASP 6.6.1, as the difference of total energies with and without a core hole, corrected on a surface for the hole's periodic images. Each functional takes the same structure, which r²SCAN+rVV10 in our DFT code relaxed, mostly from a learned potential's proposal. Each element's binding energies are tied to one measured line, so the functionals' agreement on their size shows little, and it's their changes between members that test them. The runs have a frozen core, and on our test molecules r²SCAN's 2p shifts of Al, Si, P and S were on average 6 to 7% larger than all-electron PySCF's, by up to 0.6 eV, and some metals' were off by as large a share or more. A small shift whose initial- and final-state parts nearly cancel can be off by a larger one. A member with unlike atoms of an element gives the sort that its note names. Unless the quantity names an element, that atom can be of another element from one member to the next, as the one that binds comes first. Outside metals each face has its own zero, its vacuum level, so a change of binding energy between faces includes that of their potentials, and spectra wouldn't show it as it stands. Members can differ in their site and coverage, and their own records have the known errors."], "members": [{"member": "hydroxylated anatase TiO₂(001), with 4.7 terminal OH per nm²", "note": "1s of C in CH3O, bonded to 3 H and O", "r²SCAN": 291.66, "HSE06": 291.7, "PBEsol": 291.57}, {"member": "hydroxylated bixbyite In₂O₃(111), with 3.4 bridging OH per nm²", "note": "1s of C in CH3O, bonded to 3 H and O", "r²SCAN": 290.44, "HSE06": 290.47, "PBEsol": 290.33}, {"member": "hydroxylated wurtzite ZnO(0001), with 5.6 bridging OH per nm²", "note": "1s of C in CH3O, bonded to 3 H and O; its own record has a doubt", "r²SCAN": 289.82, "HSE06": 289.9, "PBEsol": 289.72}, {"member": "hydroxylated β-Ga₂O₃(010), with 5.8 terminal OH and 5.8 bridging OH per nm²", "note": "1s of C in CH3O, bonded to 3 H and O; its sort is unchecked against measurements", "r²SCAN": 290.92, "HSE06": 290.97, "PBEsol": 290.81}], "agreement": {"margin": 0.1, "all methods": {"on_each_member's_sign": {"agree": 4, "disagree": 0}, "on_each_pair's_order": {"agree": 6, "disagree": 0}}, "HSE06 against r²SCAN": {"on_each_member's_sign": {"agree": 4, "disagree": 0}, "on_each_pair's_order": {"agree": 6, "disagree": 0}, "mean_difference": 0.05, "mean_absolute_difference_as_percent_of_the_mean_size": 0.0, "mean_absolute_difference_in_changes_between_members_as_percent_of_their_mean_size": 2.7}, "PBEsol against r²SCAN": {"on_each_member's_sign": {"agree": 4, "disagree": 0}, "on_each_pair's_order": {"agree": 6, "disagree": 0}, "mean_difference": -0.103, "mean_absolute_difference_as_percent_of_the_mean_size": 0.0, "mean_absolute_difference_in_changes_between_members_as_percent_of_their_mean_size": 1.2}}}, {"quantity": "shift from the substrate's own line, of a surface atom that the species has changed, in eV", "methods_and_checks": ["Plane-wave PAW DFT in VASP 6.6.1, as the difference of total energies with and without a core hole, corrected on a surface for the hole's periodic images. Each functional takes the same structure, which r²SCAN+rVV10 in our DFT code relaxed, mostly from a learned potential's proposal. Each element's binding energies are tied to one measured line, so the functionals' agreement on their size shows little, and it's their changes between members that test them. The runs have a frozen core, and on our test molecules r²SCAN's 2p shifts of Al, Si, P and S were on average 6 to 7% larger than all-electron PySCF's, by up to 0.6 eV, and some metals' were off by as large a share or more. A small shift whose initial- and final-state parts nearly cancel can be off by a larger one. A member with unlike atoms of an element gives the sort that its note names. Unless the quantity names an element, that atom can be of another element from one member to the next, as the one that binds comes first. Outside metals each face has its own zero, its vacuum level, so a change of binding energy between faces includes that of their potentials, and spectra wouldn't show it as it stands. Members can differ in their site and coverage, and their own records have the known errors."], "members": [{"member": "hydroxylated anatase TiO₂(001), with 4.7 terminal OH per nm²", "note": "2p3/2 of surface Ti bonded to 4 O, and to O of the species", "r²SCAN": -0.31, "HSE06": -0.43, "PBEsol": -0.26}, {"member": "hydroxylated bixbyite In₂O₃(111), with 3.4 bridging OH per nm²", "note": "3d5/2 of surface In bonded to 5 O, and to O of the species", "r²SCAN": 0.19, "HSE06": 0.2, "PBEsol": 0.16}, {"member": "hydroxylated wurtzite ZnO(0001), with 5.6 bridging OH per nm²", "note": "2p3/2 of surface Zn bonded to 3 O, and to O of the species; its own record has a doubt. Its polar slab has a field that, by a PBEsol test of one ending, lowers the top's lines against the substrate's own by roughly 0.2 eV, which can be most of a shift.", "r²SCAN": 0.26, "HSE06": 0.34, "PBEsol": 0.2}, {"member": "hydroxylated β-Ga₂O₃(010), with 5.8 terminal OH and 5.8 bridging OH per nm²", "note": "2p3/2 of surface Ga bonded to 4 O, and to O of the species; its sort is unchecked against measurements", "r²SCAN": 0.07, "HSE06": 0.06, "PBEsol": 0.08}], "agreement": {"margin": 0.1, "all methods": {"on_each_member's_sign": {"agree": 3, "disagree": 0, "too_close_to_tell": 1}, "on_each_pair's_order": {"agree": 4, "disagree": 0, "too_close_to_tell": 2}}, "HSE06 against r²SCAN": {"on_each_member's_sign": {"agree": 3, "disagree": 0, "too_close_to_tell": 1}, "on_each_pair's_order": {"agree": 5, "disagree": 0, "too_close_to_tell": 1}, "mean_difference": -0.01, "mean_absolute_difference_as_percent_of_the_mean_size": 26.5, "mean_absolute_difference_in_changes_between_members_as_percent_of_their_mean_size": 33.9}, "PBEsol against r²SCAN": {"on_each_member's_sign": {"agree": 3, "disagree": 0, "too_close_to_tell": 1}, "on_each_pair's_order": {"agree": 4, "disagree": 0, "too_close_to_tell": 2}, "mean_difference": -0.0075, "mean_absolute_difference_as_percent_of_the_mean_size": 18.1, "mean_absolute_difference_in_changes_between_members_as_percent_of_their_mean_size": 20.2}}}]}